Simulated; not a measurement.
{"material": "amorphous Hf₆₇Si₂₆Zr₇ oxide", "family": "amorphous high-κ oxides", "design": {"base": "Hf", "second": "Zr", "second_percent": 7, "third": "Si", "third_percent": 26, "fourth": null, "fourth_percent": 0, "nitrogen": 0}, "nominal_atomic_percent": {"Hf": 22.33, "O": 66.67, "Si": 8.67, "Zr": 2.33}, "method": "One cell of this glass, which learned potentials quenched from the melt and DFT then relaxed. One cell's values scatter about the glass's. Springs kept the hot anions from pairing. So fast a quench leaves more disorder than a real glass has, and the composition may really crystallise or unmix. VASP then calculated the cells in r²SCAN+rVV10 at one k-point, without spin. A cell counts as relaxed if no force is over 0.15 eV/Å. A learned potential proposes how the ions follow a strain or a field, and directions in which it slides are pinned. That can leave one cell's modulus a fifth too high. The moduli are Voigt's averages, an upper bound. Neighbours are counted within 1.32 times the cation's usual distance to its three nearest anions, and their means are over the cations. The mean bond length averages each kind of bond's median. The formation energy is from the elements' crystals and molecules, whose runs had their own cutoff and k-meshes, with no correction. The electrons' responses are plain r²SCAN's. The spectrum is of independent electrons on a finer mesh, with the empty bands raised by HSE06's shift. Tauc's line is fitted where α is 30,000 to 200,000 per cm, and no gap is given where it ends well below the cells' lowest transitions. The index is at 633 nm, from ε∞ in a finite field, with that spectrum's dispersion.", "check_against_measurements": {"summary": "Against measurements on dense films and bulk glasses of oxides and oxynitrides, this method's mean error, and its root-mean-square error in a change, were: density 1% low and 5% (45 cases); Young's modulus 18% low and 21% (29 cases); index 1% high and 3% (34 cases); dielectric constant κ 3% low and 37% (76 cases); Tauc gap 13% low and 23% (31 cases, and 1 with no value). Over amorphous materials of all sorts, they were 1% high and 2% for 50 bond lengths, and 1% high and 13% for 53 coordination numbers. No formation energy or thermal conductivity was compared.", "properties": {"density": {"bar": "met", "least_change_taken_as_resolved": "12%"}, "Young's modulus": {"bar": "missed, with an error in a change of 21% (23% among films), against a bar of 11% and 64% for predicting no change", "least_change_taken_as_resolved": "26%"}, "refractive index": {"bar": "missed, with an error in a change of 4.1% among films, against a bar of 3.5% and 19% for predicting no change", "least_change_taken_as_resolved": "7%"}, "dielectric constant κ": {"bar": "missed, with an error in a change of 37% (45% among films), against a bar of 15% and 90% for predicting no change", "least_change_taken_as_resolved": "57%"}, "Tauc gap": {"bar": "missed, with an error in a change of 23%, against a bar of 9% and 39% for predicting no change", "least_change_taken_as_resolved": "26%"}, "mean bond length": {"bar": "missed, with an error in a change of 2.7% among films, against a bar of 2% and 22% for predicting no change", "least_change_taken_as_resolved": "4%"}, "mean coordination number": {"bar": "missed, with an error in a change of 13% (15% among films), against a bar of 10% and 69% for predicting no change", "least_change_taken_as_resolved": "17%"}}}, "atoms_in_the_cell": {"Hf": 23, "O": 68, "Si": 9, "Zr": 2}, "density_g_per_cm3": 7.23, "youngs_modulus_gpa": 118.196, "mean_coordination": 5.765, "mean_bond_length_angstrom": 2.015, "formation_energy_ev_per_atom": -3.483, "static_dielectric_constant": 13.769, "refractive_index": 1.934, "tauc_gap_ev": 5.788, "bulk_modulus_gpa": 87.661, "shear_modulus_gpa": 46.341, "electronic_dielectric_constant": 3.648, "hse06_gap_between_levels_at_gamma_ev": 5.53, "failures": [], "structure_from_the_learned_potential": {"cubic_cell_side_angstrom": 10.96, "positions_angstrom": {"Hf": [[4.147, 0.197, 5.458], [1.71, 5.887, 4.185], [9.967, 0.386, 2.863], [10.637, 3.969, 5.839], [3.158, 8.224, 6.608], [10.749, 3.545, 2.738], [5.868, 7.327, 0.02], [9.014, 6.378, 3.214], [0.626, 8.238, 8.428], [6.382, 8.73, 7.103], [0.552, 2.545, 10.15], [7.354, 9.767, 3.998], [2.069, 4.909, 7.895], [1.012, 8.633, 1.335], [8.665, 0.323, 9.345], [2.339, 0.716, 2.066], [7.886, 4.838, 0.095], [7.502, 3.517, 3.211], [8.707, 0.904, 6.309], [8.643, 8.944, 1.012], [2.519, 10.58, 9.848], [6.158, 5.729, 8.224], [0.04, 5.663, 0.556]], "O": [[6.679, 10.028, 8.665], [7.483, 2.682, 5.347], [5.772, 2.58, 3.292], [2.501, 9.93, 1.133], [10.463, 9.935, 1.493], [3.362, 6.818, 5.046], [7.123, 5.581, 3.507], [0.755, 3.81, 0.959], [3.19, 5.44, 2.922], [4.055, 5.184, 8.694], [9.272, 4.914, 1.668], [3.799, 4.822, 0.527], [7.685, 6.851, 0.681], [4.309, 1.056, 1.489], [5.228, 1.776, 6.351], [1.028, 10.413, 3.552], [8.128, 10.601, 2.189], [9.655, 10.901, 7.716], [0.211, 5.735, 2.799], [8.201, 8.201, 2.981], [5.942, 7.633, 9.002], [0.092, 3.938, 8.182], [6.196, 3.695, 7.626], [9.865, 4.306, 10.28], [8.186, 5.254, 8.954], [3.508, 1.244, 3.779], [9.645, 5.457, 7.051], [4.849, 2.99, 9.945], [9.393, 4.413, 4.273], [7.539, 6.941, 6.877], [5.051, 6.956, 6.791], [0.597, 1.683, 2.493], [7.109, 3.541, 1.246], [1.017, 9.022, 10.237], [2.631, 3.157, 7.144], [1.879, 6.653, 0.801], [4.39, 9.943, 10.114], [3.737, 0.996, 8.495], [9.104, 2.259, 2.831], [1.204, 5.408, 6.124], [6.192, 8.206, 4.791], [2.223, 3.91, 9.721], [9.532, 7.054, 5.017], [10.242, 2.104, 5.947], [1.286, 1.283, 8.642], [4.417, 7.201, 1.368], [2.177, 9.536, 8.075], [8.98, 9.518, 10.149], [7.274, 10.214, 6.034], [9.15, 10.752, 4.562], [3.208, 9.472, 4.717], [4.615, 9.641, 6.816], [5.46, 4.475, 5.362], [7.643, 1.561, 7.965], [1.498, 7.916, 3.276], [1.858, 1.239, 0.116], [6.553, 9.237, 0.355], [2.449, 0.735, 6.23], [6.055, 5.414, 10.256], [9.854, 8.064, 7.472], [5.674, 0.006, 3.751], [10.878, 6.315, 9.373], [1.221, 8.484, 5.793], [2.168, 6.998, 7.964], [9.869, 1.519, 10.349], [10.184, 7.449, 1.164], [6.529, 0.801, 10.293], [1.033, 3.832, 4.283]], "Si": [[6.101, 3.154, 6.054], [3.831, 4.202, 10.02], [3.298, 6.036, 1.432], [2.474, 1.606, 7.576], [9.868, 5.073, 8.737], [1.637, 9.151, 4.369], [4.96, 1.275, 2.924], [9.15, 6.962, 6.563], [5.972, 10.231, 10.142]], "Zr": [[5.341, 6.391, 4.743], [5.679, 1.819, 8.62]]}}, "structure_relaxed_by_dft": {"cubic_cell_side_angstrom": 10.893, "positions_angstrom": {"Hf": [[4.117, 0.272, 5.457], [1.654, 5.94, 4.183], [9.948, 0.375, 2.841], [10.617, 3.879, 5.808], [3.192, 8.22, 6.547], [10.707, 3.524, 2.72], [5.849, 7.175, 10.886], [8.974, 6.32, 3.133], [0.584, 8.293, 8.231], [6.361, 8.69, 7.116], [0.511, 2.542, 10.069], [7.307, 9.74, 3.97], [1.932, 5.002, 7.908], [1.023, 8.577, 1.234], [8.66, 0.24, 9.321], [2.372, 0.761, 2.017], [7.792, 4.711, 0.075], [7.497, 3.486, 3.237], [8.791, 0.784, 6.305], [8.572, 8.857, 1.034], [2.473, 10.583, 9.713], [6.071, 5.623, 8.049], [0.02, 5.614, 0.505]], "O": [[6.606, 9.997, 8.673], [7.534, 2.663, 5.39], [5.672, 2.734, 3.46], [2.485, 9.896, 1.115], [10.397, 9.849, 1.464], [3.381, 6.76, 4.998], [7.055, 5.536, 3.546], [0.749, 3.791, 0.923], [3.063, 5.402, 2.876], [4.005, 5.103, 8.586], [9.195, 4.814, 1.641], [3.747, 4.751, 0.506], [7.613, 6.694, 0.747], [4.346, 1.167, 1.503], [5.228, 1.818, 6.364], [0.993, 10.414, 3.564], [8.073, 10.539, 2.174], [9.749, 10.71, 7.723], [0.201, 5.706, 2.729], [8.127, 8.136, 2.983], [6.053, 7.525, 8.928], [10.881, 3.829, 8.092], [6.34, 3.504, 7.841], [9.766, 4.267, 10.178], [8.115, 5.313, 8.879], [3.466, 1.291, 3.769], [9.498, 5.341, 6.922], [4.738, 2.856, 9.9], [9.349, 4.375, 4.229], [7.412, 6.849, 6.608], [4.975, 7.04, 6.799], [0.62, 1.686, 2.43], [7.025, 3.447, 1.287], [0.993, 9.01, 10.082], [2.422, 3.232, 7.049], [1.845, 6.613, 0.721], [4.357, 10.006, 10.051], [3.652, 1.041, 8.351], [9.069, 2.225, 2.837], [1.114, 5.463, 6.121], [6.052, 8.24, 4.698], [2.164, 3.884, 9.646], [9.565, 6.992, 4.913], [10.286, 1.987, 5.825], [1.221, 1.279, 8.564], [4.359, 7.141, 1.308], [2.166, 9.558, 7.927], [8.891, 9.336, 10.071], [7.311, 10.106, 6.026], [9.136, 10.621, 4.525], [3.161, 9.458, 4.724], [4.634, 9.66, 6.787], [5.671, 4.64, 5.854], [7.678, 1.407, 7.919], [1.477, 7.921, 3.227], [1.883, 1.28, 0.076], [6.479, 9.109, 0.411], [2.371, 0.803, 6.118], [5.978, 5.283, 10.145], [9.682, 7.932, 7.411], [5.673, 0.137, 3.788], [0.024, 6.187, 9.165], [1.167, 8.406, 5.757], [2.185, 7.05, 7.92], [9.809, 1.452, 10.371], [10.099, 7.38, 1.125], [6.589, 0.776, 10.341], [1.06, 3.855, 4.262]], "Si": [[6.22, 3.131, 6.209], [3.792, 4.126, 9.931], [3.242, 5.976, 1.395], [2.367, 1.672, 7.463], [9.752, 5.026, 8.616], [1.59, 9.137, 4.352], [4.936, 1.405, 2.969], [9.05, 6.856, 6.42], [5.947, 10.169, 10.186]], "Zr": [[5.405, 6.398, 4.766], [5.654, 1.678, 8.638]]}}, "run_times": ["melt and quench on the learned potential PET-MAD-S 1.6, 6 runs (99 to 102 atoms): 4,105 to 4,655 s each on 4 vCPUs (Intel Xeon).", "r²SCAN+rVV10 relaxation in VASP, 6 runs (99 to 102 atoms): 333 to 1,323 s each on 16 vCPUs (AMD EPYC, Intel Xeon).", "r²SCAN response to a field in VASP, 4 runs (99 to 102 atoms): 865 to 2,069 s each on 16 vCPUs (AMD EPYC, Intel Xeon).", "r²SCAN+rVV10 force constants in VASP, 4 runs (99 to 102 atoms): 482 to 762 s each on 16 vCPUs (AMD EPYC, Intel Xeon).", "r²SCAN+rVV10 elastic constants in VASP, 6 runs (99 to 102 atoms): 737 to 1,438 s each on 16 vCPUs (AMD EPYC, Intel Xeon).", "HSE06 levels in VASP, 4 runs (99 to 102 atoms): 147 to 287 s each on 16 vCPUs (AMD EPYC, Intel Xeon).", "r²SCAN optical spectrum in VASP, 4 runs (99 to 102 atoms): 454 to 1,005 s each on 16 vCPUs (AMD EPYC, Intel Xeon).", "r²SCAN response to a field in VASP (again, by damped steps, as the Born charges had missed their sum rule) (99 atoms): 2,110 s on 16 vCPUs (Intel Xeon)."]}